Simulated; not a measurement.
{"material": "amorphous SiO₂/largely crystalline HfO₂ with an oxide layer of 75% Al and 25% Sc", "family": "dipole layers between amorphous silica and largely crystalline hafnia", "design": {"dopant": "Sc", "codopant": "Al", "share": 75}, "added_cations_1e14_per_cm2": {"Al": 5.44, "Sc": 1.81}, "method": "Learned potentials made this structure. NEP89 quenched the two films, and PET-MAD relaxed them, and then, with every mass set to 25 u, melted the middle of the stack at 5000 K, held it at 3200 K for 4.5 ps, cooled it to 1400 K in 9 ps and then to 100 K, and relaxed it. r²SCAN at 500 eV (PAW, Γ point, dipole correction) then relaxed it for up to 12 steps, towards 0.12 eV/Å. Atoms tagged 0 stayed where the potentials put them, and those tagged 2 moved as one body. The undoped stacks' and crystalline oxides' values were calculated beforehand in the DFT code, with the same PAW files. A threshold shift is the vacuum step of a blank, which is the same stack with a layer of HfO₂, less this stack's.", "check_against_measurements": "This method missed its check: for six elements, differences between mean shifts were 0.32 V off, where 0.25 was allowed and predicting no change gives 0.44. That supports a large change's direction, and not its size. The other quantities are unchecked. Measured with Al alone, in other stacks: +40 mV for each 10¹⁴/cm² (Suarez-Segovia et al., IEEE Electron Device Letters), and +0.12 V for 0.56 nm of its oxide (Zheng et al., IEEE Transactions on Electron Devices, 2022). Measured with Sc alone, in other stacks: −0.05 V for a whole film of its oxide, with fixed charge taken out (Adachi et al., ECS Transactions 11(4), 157, 2007).", "limits": "There is no silicon channel, gate metal or fixed charge, and the layer was put at the interface by hand. The potentials have no explicit long-range electrostatics. PET-MAD's energies favour large dipoles more than r²SCAN's do, so it probably exaggerates differences between layers. The slab's free faces can set its gap. The melt's height is fixed by an assumed volume for each oxide, which the added thickness mostly repeats.", "note": "This is one small glass. Its step scatters from glass to glass by 0.6 to 1.2 V, depending on the layer, so only the mean of many is a prediction. A state's shares are as the DFT code divides it among the atoms, and another division would give other shares.", "zero_of_the_shifts": "The blank only adds HfO₂ to HfO₂, which should shift nothing, yet its vacuum step lies 0.26 ± 0.05 V from that of the stack with no layer, for an unknown cause. So the zero of these shifts is unsure by about that much, and those from the blank were mostly more negative than the measured ones.", "threshold_shift_of_all_cells_V": {"mean": 0.098, "standard_error": 0.076, "cells": 128, "mean_from_the_stack_with_no_layer": 0.363}, "r2SCAN": {"vacuum_step_hafnia_less_silica_eV": 0.384, "slab_gap_eV": 2.515, "highest_filled_state_shares": {"O": 0.95, "Si": 0.0, "Hf": 0.04, "Sc": 0.0, "Al": 0.0}, "lowest_empty_state_shares": {"O": 0.5, "Si": 0.5, "Hf": 0.0, "Sc": 0.0, "Al": 0.0}, "threshold_shift_V": -2.206, "largest_force_left_eV_per_angstrom": 0.068, "dopants": {"Al": {"effective_coordination_number": 4.17, "oxygen_bond_angstrom": 1.787, "share_of_its_oxygens_on_Si": 0.45, "share_of_its_oxygens_on_Hf": 0.65}, "Sc": {"effective_coordination_number": 4.51, "oxygen_bond_angstrom": 2.042, "share_of_its_oxygens_on_Si": 0.3, "share_of_its_oxygens_on_Hf": 0.7}}, "Si_O_Si_bridges": 41, "oxygens_on_one_Si": 13, "O_O_bonds": 0}, "structure_from_the_learned_potentials": {"cell_angstrom": [10.5, 10.5, 29.0], "elements": "O O Si O O O O O O Si Si Si Si O O Si O Si O O O Si Si O O Si O O Si O O O O Si O Si Si O O Si O O O O O O O O Si O O O Si O O O O Si Si Si Si O Si Si O O O O O Si O O Hf O O Hf O Hf Hf O O O Hf Hf O O Hf O Hf O Hf O O O Hf O Hf O O O O O Hf O O O O O O O O O O O O O O O O Hf O O Hf Hf O O O Hf O O Hf Hf O O O Hf O O Hf Hf O Hf Hf Hf Sc O Al Al O Al O Al O O Al O Al O O O O O Sc O", "tags": "11001001010010001110111011101010100111100110100101100101011000010011101021212121212121112222221211111221222211121111211111121122221122221221212211111111111111111111", "positions_angstrom": [[1.813, 9.716, 14.637], [4.303, 8.623, 10.108], [0.344, 5.976, 6.422], [9.718, 9.804, 5.61], [2.944, 2.333, 9.035], [4.152, 6.838, 8.108], [7.251, 0.693, 5.494], [1.778, 4.687, 11.843], [0.529, 8.757, 7.729], [7.246, 10.329, 11.595], [0.458, 9.596, 9.101], [3.5, 6.407, 6.681], [2.988, 5.666, 11.502], [6.832, 5.11, 6.972], [0.654, 3.058, 8.153], [5.507, 4.121, 6.84], [6.913, 10.28, 9.986], [9.478, 8.236, 11.443], [7.826, 5.431, 9.395], [6.113, 8.684, 8.114], [1.689, 1.45, 13.317], [3.911, 3.56, 9.273], [8.563, 5.2, 10.854], [4.323, 5.068, 6.225], [0.287, 8.312, 12.359], [2.85, 8.648, 10.873], [3.969, 5.345, 15.351], [5.189, 3.599, 8.348], [1.263, 2.03, 9.192], [5.562, 2.706, 5.968], [7.751, 4.12, 11.827], [8.28, 10.356, 7.698], [7.805, 1.363, 11.792], [6.818, 10.139, 8.381], [4.544, 0.043, 5.578], [2.557, 0.146, 13.418], [5.08, 5.522, 16.494], [6.051, 9.865, 12.563], [9.789, 8.884, 9.955], [5.759, 1.071, 6.131], [3.595, 9.379, 7.729], [2.842, 9.486, 12.271], [10.014, 4.563, 10.489], [9.48, 6.137, 7.351], [4.406, 2.696, 15.191], [8.721, 3.647, 7.702], [3.735, 7.748, 5.719], [1.826, 9.416, 9.927], [0.486, 8.895, 6.095], [1.009, 2.416, 10.699], [8.83, 6.716, 11.418], [1.92, 6.02, 6.899], [4.563, 8.34, 8.533], [10.243, 3.369, 12.8], [1.916, 9.595, 5.65], [3.764, 4.735, 10.28], [0.292, 7.362, 5.525], [5.192, 1.735, 14.24], [7.526, 2.696, 12.693], [8.717, 0.44, 6.226], [3.476, 9.358, 6.1], [0.119, 4.393, 5.943], [10.071, 3.192, 6.937], [0.502, 3.752, 11.495], [9.642, 1.796, 6.225], [0.574, 0.648, 8.725], [4.121, 0.45, 13.914], [9.607, 4.75, 15.183], [3.99, 5.998, 12.67], [8.234, 5.179, 7.839], [8.389, 9.262, 12.021], [5.866, 0.78, 7.728], [6.628, 5.935, 21.979], [6.657, 6.59, 19.812], [4.88, 7.049, 21.688], [0.486, 5.974, 15.776], [6.627, 4.562, 23.451], [3.011, 3.379, 16.382], [1.381, 3.272, 23.079], [6.481, 8.77, 15.629], [3.13, 4.563, 23.45], [6.627, 0.258, 19.873], [8.38, 8.522, 23.075], [8.375, 3.282, 19.686], [1.382, 9.777, 21.492], [1.067, 10.232, 17.664], [8.391, 8.392, 16.118], [8.256, 2.482, 14.152], [3.128, 5.935, 21.976], [3.129, 9.812, 23.451], [10.13, 0.689, 21.975], [10.129, 4.565, 23.452], [3.13, 2.122, 23.506], [6.63, 7.372, 23.504], [1.363, 9.368, 19.505], [1.381, 4.526, 21.495], [8.647, 6.829, 19.039], [10.2, 5.852, 19.916], [3.155, 5.763, 19.833], [7.036, 3.0, 16.784], [5.467, 8.764, 18.361], [8.378, 4.527, 21.496], [8.38, 3.271, 23.078], [9.997, 8.462, 19.537], [10.13, 2.123, 23.503], [3.129, 7.371, 23.501], [4.88, 1.8, 21.688], [10.13, 7.374, 23.503], [4.73, 4.278, 17.505], [1.602, 4.197, 15.272], [8.936, 10.224, 15.895], [8.378, 9.776, 21.491], [10.358, 0.516, 19.855], [8.65, 1.399, 18.288], [3.722, 9.769, 16.892], [2.881, 0.475, 19.862], [8.379, 7.051, 21.687], [1.276, 5.785, 17.568], [4.38, 8.2, 14.705], [8.08, 1.506, 15.922], [8.016, 8.669, 18.074], [2.058, 3.17, 18.198], [0.429, 1.772, 18.0], [6.629, 0.686, 21.978], [6.571, 5.778, 16.012], [4.773, 1.531, 17.905], [10.129, 9.815, 23.444], [1.381, 8.522, 23.075], [4.879, 9.773, 21.494], [1.381, 1.803, 21.688], [8.504, 10.139, 19.343], [1.387, 4.793, 19.275], [4.88, 4.524, 21.493], [6.63, 2.122, 23.504], [6.63, 9.813, 23.45], [4.88, 8.519, 23.077], [8.233, 4.816, 18.506], [8.379, 1.802, 21.687], [3.129, 0.686, 21.979], [4.674, 7.14, 19.363], [1.379, 7.052, 21.686], [4.657, 10.472, 19.059], [10.129, 5.937, 21.979], [4.88, 3.27, 23.077], [0.398, 2.777, 14.516], [6.488, 3.008, 19.599], [0.853, 8.295, 13.982], [5.773, 2.913, 18.039], [10.403, 3.213, 19.34], [2.225, 10.399, 16.318], [1.855, 6.909, 14.425], [5.565, 9.557, 14.21], [9.929, 2.339, 16.322], [5.893, 2.567, 13.024], [4.92, 8.503, 16.598], [10.068, 7.803, 15.049], [3.601, 6.67, 14.237], [4.55, 6.844, 17.297], [9.131, 6.624, 17.05], [1.943, 1.631, 16.183], [3.127, 8.419, 19.504], [6.278, 0.734, 14.948], [8.157, 4.729, 16.483], [2.44, 7.068, 10.913]]}, "structure_after_r2SCAN": {"cell_angstrom": [10.5, 10.5, 29.0], "elements": "O O Si O O O O O O Si Si Si Si O O Si O Si O O O Si Si O O Si O O Si O O O O Si O Si Si O O Si O O O O O O O O Si O O O Si O O O O Si Si Si Si O Si Si O O O O O Si O O Hf O O Hf O Hf Hf O O O Hf Hf O O Hf O Hf O Hf O O O Hf O Hf O O O O O Hf O O O O O O O O O O O O O O O O Hf O O Hf Hf O O O Hf O O Hf Hf O O O Hf O O Hf Hf O Hf Hf Hf Sc O Al Al O Al O Al O O Al O Al O O O O O Sc O", "tags": "11001001010010001110111011101010100111100110100101100101011000010011101021212121212121112222221211111221222211121111211111121122221122221221212211111111111111111111", "positions_angstrom": [[1.811, 9.783, 14.564], [4.304, 8.619, 10.102], [0.344, 5.976, 6.422], [9.718, 9.804, 5.61], [2.946, 2.3, 9.03], [4.152, 6.838, 8.108], [7.251, 0.693, 5.494], [1.761, 4.709, 11.833], [0.529, 8.757, 7.729], [7.263, 10.394, 11.575], [0.458, 9.596, 9.101], [3.5, 6.407, 6.681], [2.963, 5.678, 11.444], [6.832, 5.11, 6.972], [0.654, 3.058, 8.153], [5.507, 4.121, 6.84], [6.925, 10.304, 9.97], [9.464, 8.283, 11.423], [7.816, 5.459, 9.378], [6.113, 8.684, 8.114], [1.685, 1.466, 13.165], [3.913, 3.524, 9.276], [8.547, 5.258, 10.847], [4.323, 5.068, 6.225], [0.302, 8.341, 12.292], [2.839, 8.63, 10.845], [3.967, 5.405, 15.24], [5.189, 3.599, 8.348], [1.262, 2.028, 9.191], [5.562, 2.706, 5.968], [7.724, 4.184, 11.801], [8.28, 10.356, 7.698], [7.791, 1.438, 11.734], [6.818, 10.139, 8.381], [4.544, 0.043, 5.578], [2.557, 0.176, 13.334], [5.068, 5.585, 16.394], [6.059, 9.906, 12.504], [9.769, 8.893, 9.92], [5.759, 1.071, 6.131], [3.595, 9.379, 7.729], [2.851, 9.458, 12.24], [10.006, 4.641, 10.477], [9.48, 6.137, 7.351], [4.373, 2.755, 15.109], [8.721, 3.647, 7.702], [3.735, 7.748, 5.719], [1.831, 9.43, 9.91], [0.486, 8.895, 6.095], [0.978, 2.463, 10.669], [8.777, 6.783, 11.402], [1.92, 6.02, 6.899], [4.563, 8.34, 8.533], [10.19, 3.376, 12.75], [1.916, 9.595, 5.65], [3.723, 4.724, 10.238], [0.292, 7.362, 5.525], [5.171, 1.788, 14.18], [7.503, 2.757, 12.661], [8.717, 0.44, 6.226], [3.476, 9.358, 6.1], [0.119, 4.393, 5.943], [10.071, 3.192, 6.937], [0.476, 3.792, 11.476], [9.642, 1.796, 6.225], [0.574, 0.648, 8.725], [4.118, 0.506, 13.805], [9.604, 4.809, 15.069], [3.986, 6.072, 12.574], [8.234, 5.179, 7.839], [8.438, 9.367, 12.011], [5.866, 0.78, 7.728], [6.652, 6.02, 21.849], [6.675, 6.636, 19.691], [4.903, 7.133, 21.558], [0.476, 6.024, 15.665], [6.65, 4.647, 23.321], [2.981, 3.488, 16.279], [1.404, 3.356, 22.949], [6.484, 8.819, 15.541], [3.154, 4.647, 23.32], [6.655, 0.323, 19.745], [8.403, 8.606, 22.945], [8.368, 3.329, 19.584], [1.405, 9.862, 21.363], [1.083, 10.308, 17.546], [8.388, 8.434, 16.04], [8.207, 2.541, 14.114], [3.152, 6.02, 21.847], [3.152, 9.897, 23.321], [10.153, 0.773, 21.845], [10.153, 4.65, 23.322], [3.153, 2.206, 23.376], [6.653, 7.456, 23.374], [1.394, 9.44, 19.392], [1.404, 4.611, 21.366], [8.668, 6.872, 18.938], [10.252, 5.933, 19.78], [3.163, 5.84, 19.702], [7.019, 3.073, 16.711], [5.483, 8.815, 18.254], [8.401, 4.611, 21.366], [8.403, 3.356, 22.949], [10.028, 8.54, 19.41], [10.153, 2.208, 23.373], [3.152, 7.456, 23.372], [4.903, 1.885, 21.559], [10.153, 7.459, 23.373], [4.712, 4.339, 17.397], [1.593, 4.254, 15.111], [8.905, 10.272, 15.858], [8.401, 9.861, 21.361], [10.377, 0.596, 19.717], [8.632, 1.461, 18.183], [3.735, 9.836, 16.769], [2.884, 0.563, 19.722], [8.402, 7.136, 21.558], [1.339, 5.764, 17.412], [4.385, 8.256, 14.607], [8.068, 1.562, 15.894], [8.01, 8.69, 17.987], [2.066, 3.193, 18.093], [0.436, 1.834, 17.921], [6.652, 0.77, 21.849], [6.561, 5.85, 15.926], [4.813, 1.57, 17.811], [10.152, 9.899, 23.315], [1.404, 8.606, 22.945], [4.902, 9.858, 21.364], [1.404, 1.888, 21.558], [8.518, 10.185, 19.223], [1.41, 4.834, 19.169], [4.904, 4.609, 21.364], [6.654, 2.206, 23.375], [6.653, 9.897, 23.32], [4.903, 8.604, 22.948], [8.269, 4.871, 18.401], [8.402, 1.887, 21.558], [3.152, 0.77, 21.85], [4.69, 7.194, 19.26], [1.402, 7.136, 21.557], [4.675, 10.519, 18.968], [10.152, 6.022, 21.85], [4.904, 3.355, 22.947], [0.411, 2.79, 14.462], [6.479, 3.113, 19.504], [0.865, 8.361, 13.919], [5.751, 2.985, 17.959], [10.405, 3.283, 19.236], [2.243, 10.493, 16.227], [1.861, 6.971, 14.323], [5.559, 9.615, 14.151], [9.914, 2.404, 16.239], [5.863, 2.614, 12.952], [4.92, 8.555, 16.515], [10.071, 7.881, 14.963], [3.602, 6.738, 14.147], [4.53, 6.902, 17.188], [9.172, 6.666, 16.943], [1.931, 1.714, 16.022], [3.163, 8.51, 19.394], [6.253, 0.789, 14.892], [8.155, 4.786, 16.376], [2.4, 7.056, 10.805]]}, "run_times": ["melt and quench of 2 cells with the learned potential PET-MAD, 64 runs (164 atoms): 2,439 to 7,395 s each on 4 vCPUs (AMD EPYC, Intel Xeon).", "r²SCAN relaxation, 128 runs (164 atoms): 96 to 941 s each on 16 vCPUs (AMD EPYC, Intel Xeon).", "HSE06 single point, 4 runs (164 atoms): 360 to 808 s each on 16 vCPUs (AMD EPYC, Intel Xeon)."]}